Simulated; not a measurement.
{"material": "amorphous La₀.₆Sc₀.₄O₁.₅ on AlGaAs₂", "family": "amorphous insulators on silicon, germanium and other cubic channels", "design": {"channel": "AlGaAs2", "host": "La", "guest": "Sc", "share": 0.4, "nitrogen": 0}, "what": "one periodic stack of amorphous La₀.₆Sc₀.₄O₁.₅ and AlGaAs₂(001), with two interfaces", "formula": "Al24Ga24La30Sc20As40O87", "method": "A stack is periodic, with two abrupt interfaces on AlGaAs₂(001), and has no native oxide, interlayer, hydrogen or fixed charge. Both of the channel's faces end in Al and Ga. The insulator has just enough extra anions to take the electrons of the faces' cut bonds. The channel is an unstrained, ordered cell of eight atoms, and not a random alloy. The insulator was melted and quenched between the faces by the learned potential PET-MAD, with every mass set to 25 u, under restraints that keep the channel whole, its back bonds free of anions, the anions apart and the film unpolarised. Then r²SCAN relaxed it for up to about eight steps at one k-point, with the channel's inner planes held, and lined up the two sides by the potentials at their atoms. The insulator's edges are medians over 6 cells of the glass alone, which PET-MAD quenched and r²SCAN relaxed. They are from PBE0 with 1/ε∞ of exact exchange, in one snapshot of PET-MAD's zero-point and 300 K vibrations. The channel's edges are HSE06's at r²SCAN's lattice, with the valence edge raised as spin–orbit coupling raises r²SCAN's. The code is our DFT code, but for the channel's lattice and spin–orbit shift and the glass's ε∞, which are VASP's.", "check_against_measurements": {"summary": "This method failed its check, against internal photoemission from one group on 12 channels and photoemission from seven groups on silicon. Between channels, a change in the insulator's conduction edge over the channel's valence edge was 0.68 eV off (root mean square), where 0.5 was allowed and predicting no change gives 0.70. A change of insulator was 0.69 eV off for electrons, against 0.64, and 0.87 for holes, against 0.92. Without silica, both were about twice as far off as predicting no change. Against internal photoemission, the conduction edges of insulators other than silica lay 0.5 eV too low on silicon, on average, and 0.5 eV too high on germanium. Barriers for holes were 0.7 eV too high on average, and Al₂O₃'s and HfO₂'s on silicon 0.9 to 2.3 eV too high. Nine of the alloy channels weren't compared, SiGe among them. The channel's gap, which the barrier for electrons subtracts, is unchecked, as are the density, the permittivity and the bonds.", "properties": {}}, "caveats": ["The potential feels no long-range field, and it sets where the ions near the interface end up, and so the interface's dipole. Melting eight pairs again in r²SCAN moved their mean barriers by up to 0.7 eV, and the standard errors leave that out.", "A stack has a gap if r²SCAN gives it over 0.3 eV at its one k-point. The others are averaged in, and the mean is unsound if they are the majority.", "By our own rule, a cell is partly crystallised if its cations' strongest Bragg peak is over half a perfect crystal's. Glassy ones have 0.15 to 0.4 of it, and some lie between.", "The hybrid's gaps of these glasses can miss those of real films by about 2 eV either way. Silica's is 9.9 eV against a measured 8.9 (Afanas'ev and Stesmans, 2000)."], "this_stack": {"electron_barrier_ev": 1.341, "hole_barrier_ev": 2.297, "r2scan_gap_at_one_k_point_ev": 1.831}, "mean_of_all_stacks": {"electron_barrier_ev": 1.261, "hole_barrier_ev": 2.376, "percent_with_a_gap": 100.0}, "partly_crystallised": false, "strongest_bragg_peak_of_the_cations": 0.228, "mean_atom_of_the_channel_faces": {"bonds_to_insulator_anions": 1.938, "bonds_to_insulator_cations": 0.125, "bonds_along_the_face": 0.0, "share_with_under_four_bonds": 0.062}, "largest_force_left_ev_angstrom": 0.118, "quench_ps": 13.8, "structure_from_learned_potential": {"lattice_angstrom": [[11.347, 0.0, 0.0], [0.0, 11.347, 0.0], [0.0, 0.0, 32.696]], "sites_fractional": [["Al", 0.032, 0.057, 0.4458], ["Ga", 0.2443, 0.2495, 0.4276], ["Al", 0.99, 0.5376, 0.4374], ["Ga", 0.2108, 0.749, 0.4399], ["Al", 0.5246, 0.0001, 0.4402], ["Ga", 0.7482, 0.2066, 0.4386], ["Al", 0.5448, 0.5373, 0.4219], ["Ga", 0.7458, 0.736, 0.4236], ["As", 0.1141, 0.3893, 0.3944], ["As", 0.3801, 0.115, 0.3925], ["As", 0.112, 0.8881, 0.3943], ["As", 0.3662, 0.6334, 0.3971], ["As", 0.6335, 0.3633, 0.3941], ["As", 0.8858, 0.1199, 0.3918], ["As", 0.6253, 0.8791, 0.3896], ["As", 0.8794, 0.6253, 0.3821], ["Al", 0.0013, 0.2563, 0.3485], ["Ga", 0.2491, 0.9991, 0.3484], ["Al", 0.0056, 0.759, 0.3456], ["Ga", 0.2476, 0.5003, 0.3491], ["Al", 0.4983, 0.2472, 0.3485], ["Ga", 0.7551, 0.0008, 0.3467], ["Al", 0.4953, 0.7516, 0.3481], ["Ga", 0.7482, 0.4943, 0.3458], ["As", 0.1246, 0.125, 0.3037], ["As", 0.3754, 0.375, 0.3037], ["As", 0.1246, 0.625, 0.3037], ["As", 0.3754, 0.875, 0.3037], ["As", 0.6246, 0.125, 0.3037], ["As", 0.8754, 0.375, 0.3037], ["As", 0.6246, 0.625, 0.3037], ["As", 0.8754, 0.875, 0.3037], ["Al", 0.0, 0.0, 0.2603], ["Ga", 0.25, 0.25, 0.2603], ["Al", 0.0, 0.5, 0.2603], ["Ga", 0.25, 0.75, 0.2603], ["Al", 0.5, 0.0, 0.2603], ["Ga", 0.75, 0.25, 0.2603], ["Al", 0.5, 0.5, 0.2603], ["Ga", 0.75, 0.75, 0.2603], ["As", 0.1246, 0.375, 0.2169], ["As", 0.3754, 0.125, 0.2169], ["As", 0.1246, 0.875, 0.2169], ["As", 0.3754, 0.625, 0.2169], ["As", 0.6246, 0.375, 0.2169], ["As", 0.8754, 0.125, 0.2169], ["As", 0.6246, 0.875, 0.2169], ["As", 0.8754, 0.625, 0.2169], ["Al", 0.0, 0.25, 0.1735], ["Ga", 0.25, 0.0, 0.1735], ["Al", 0.0, 0.75, 0.1735], ["Ga", 0.25, 0.5, 0.1735], ["Al", 0.5, 0.25, 0.1735], ["Ga", 0.75, 0.0, 0.1735], ["Al", 0.5, 0.75, 0.1735], ["Ga", 0.75, 0.5, 0.1735], ["As", 0.1246, 0.125, 0.1301], ["As", 0.3754, 0.375, 0.1301], ["As", 0.1246, 0.625, 0.1301], ["As", 0.3754, 0.875, 0.1301], ["As", 0.6246, 0.125, 0.1301], ["As", 0.8754, 0.375, 0.1301], ["As", 0.6246, 0.625, 0.1301], ["As", 0.8754, 0.875, 0.1301], ["Al", 0.0054, 0.995, 0.0848], ["Ga", 0.256, 0.2459, 0.087], ["Al", 0.0078, 0.4966, 0.0868], ["Ga", 0.2539, 0.7442, 0.084], ["Al", 0.505, 0.9989, 0.0861], ["Ga", 0.7549, 0.2441, 0.0861], ["Al", 0.5007, 0.4989, 0.0846], ["Ga", 0.7527, 0.7505, 0.0882], ["As", 0.1347, 0.3687, 0.042], ["As", 0.3902, 0.1297, 0.0417], ["As", 0.1294, 0.8667, 0.0396], ["As", 0.379, 0.6208, 0.0365], ["As", 0.6308, 0.3681, 0.0433], ["As", 0.8877, 0.1276, 0.0394], ["As", 0.6369, 0.8806, 0.0412], ["As", 0.8903, 0.6356, 0.0473], ["Al", 0.0447, 0.2231, 0.9957], ["Ga", 0.2518, 0.0105, 0.0035], ["Al", 0.9829, 0.7619, 0.9936], ["Ga", 0.2766, 0.4569, 0.9941], ["Al", 0.4965, 0.2693, 0.9944], ["Ga", 0.7902, 0.9785, 0.9974], ["Al", 0.5444, 0.7261, 0.0004], ["Ga", 0.7577, 0.5116, 0.0107], ["La", 0.4926, 0.3322, 0.7696], ["La", 0.5774, 0.8971, 0.5498], ["O", 0.9804, 0.5048, 0.8883], ["O", 0.4654, 0.5196, 0.7397], ["O", 0.9905, 0.7635, 0.5406], ["Sc", 0.9723, 0.6331, 0.771], ["La", 0.0514, 0.3221, 0.7471], ["La", 0.7453, 0.7629, 0.7087], ["O", 0.0246, 0.4876, 0.6175], ["La", 0.4739, 0.3534, 0.8952], ["La", 0.3315, 0.6823, 0.9254], ["O", 0.8247, 0.7703, 0.8953], ["La", 0.2501, 0.4301, 0.6282], ["La", 0.1008, 0.9002, 0.5782], ["O", 0.4134, 0.3044, 0.5811], ["O", 0.6263, 0.8796, 0.8233], ["O", 0.9366, 0.026, 0.5909], ["O", 0.1445, 0.1529, 0.4594], ["O", 0.9691, 0.9907, 0.4892], ["Sc", 0.0099, 0.4799, 0.947], ["O", 0.5699, 0.8256, 0.6205], ["O", 0.4022, 0.0313, 0.6706], ["Sc", 0.9312, 0.1411, 0.8383], ["La", 0.4668, 0.4881, 0.5548], ["La", 0.3637, 0.7631, 0.6277], ["O", 0.1717, 0.7052, 0.6028], ["O", 0.068, 0.8948, 0.6503], ["O", 0.6803, 0.4017, 0.901], ["La", 0.6874, 0.6076, 0.9199], ["O", 0.4187, 0.5694, 0.6224], ["Sc", 0.7788, 0.7824, 0.8338], ["Sc", 0.421, 0.9072, 0.73], ["O", 0.1348, 0.1615, 0.7006], ["Sc", 0.8747, 0.3717, 0.5171], ["Sc", 0.8891, 0.9518, 0.6472], ["O", 0.5816, 0.3478, 0.5155], ["O", 0.2003, 0.5006, 0.9469], ["O", 0.7781, 0.2117, 0.8558], ["O", 0.101, 0.5019, 0.7758], ["La", 0.7659, 0.4233, 0.8344], ["O", 0.6441, 0.6147, 0.9895], ["La", 0.1345, 0.9434, 0.7159], ["O", 0.8674, 0.1221, 0.7776], ["O", 0.1047, 0.7497, 0.7516], ["O", 0.8398, 0.5331, 0.5489], ["O", 0.407, 0.1291, 0.5186], ["La", 0.2768, 0.6139, 0.7419], ["La", 0.164, 0.0371, 0.9107], ["O", 0.739, 0.0566, 0.6574], ["O", 0.9092, 0.6118, 0.7119], ["Sc", 0.7596, 0.6193, 0.5018], ["O", 0.2809, 0.9871, 0.8504], ["La", 0.7876, 0.2516, 0.9331], ["O", 0.0414, 0.3747, 0.5264], ["Sc", 0.8851, 0.9375, 0.9088], ["O", 0.3189, 0.9648, 0.9531], ["La", 0.2397, 0.1481, 0.8087], ["O", 0.376, 0.2994, 0.6688], ["O", 0.2873, 0.2841, 0.7564], ["Sc", 0.8682, 0.0915, 0.535], ["O", 0.3124, 0.0377, 0.7491], ["O", 0.0121, 0.6629, 0.9548], ["O", 0.395, 0.8189, 0.7847], ["O", 0.3136, 0.7996, 0.6981], ["O", 0.0796, 0.9837, 0.791], ["Sc", 0.3065, 0.1765, 0.7063], ["O", 0.8264, 0.7616, 0.4726], ["O", 0.6061, 0.1285, 0.4521], ["O", 0.2996, 0.5893, 0.8134], ["O", 0.5891, 0.9025, 0.7101], ["La", 0.9729, 0.2849, 0.6222], ["O", 0.7006, 0.6222, 0.8437], ["O", 0.8449, 0.2547, 0.5672], ["O", 0.2586, 0.4759, 0.554], ["La", 0.5277, 0.9927, 0.9382], ["O", 0.6967, 0.5731, 0.6784], ["Sc", 0.9974, 0.8117, 0.4853], ["O", 0.7452, 0.0259, 0.9433], ["Sc", 0.5748, 0.9794, 0.652], ["O", 0.8432, 0.9677, 0.8393], ["La", 0.7334, 0.6174, 0.6044], ["O", 0.6557, 0.3417, 0.7188], ["La", 0.184, 0.8035, 0.8242], ["La", 0.6321, 0.2333, 0.5748], ["La", 0.5295, 0.4523, 0.6713], ["La", 0.1658, 0.4664, 0.8459], ["O", 0.3994, 0.3688, 0.972], ["La", 0.0756, 0.571, 0.5513], ["Sc", 0.6733, 0.0642, 0.8296], ["O", 0.3651, 0.8891, 0.5655], ["O", 0.6059, 0.1437, 0.7803], ["Sc", 0.4513, 0.9159, 0.8362], ["O", 0.842, 0.7815, 0.6434], ["O", 0.0541, 0.874, 0.8977], ["O", 0.9036, 0.9513, 0.7135], ["O", 0.1898, 0.5411, 0.6842], ["O", 0.4106, 0.7827, 0.8694], ["O", 0.309, 0.3061, 0.8531], ["O", 0.516, 0.7819, 0.9516], ["La", 0.7448, 0.1524, 0.7231], ["O", 0.0594, 0.2567, 0.818], ["O", 0.9667, 0.0994, 0.8976], ["Sc", 0.803, 0.459, 0.7138], ["O", 0.6273, 0.438, 0.6037], ["O", 0.8254, 0.4737, 0.961], ["O", 0.1967, 0.8425, 0.4873], ["O", 0.4711, 0.9205, 0.4813], ["O", 0.5378, 0.0675, 0.5991], ["O", 0.1402, 0.1132, 0.9791], ["Sc", 0.4855, 0.2393, 0.4826], ["La", 0.3444, 0.124, 0.6041], ["O", 0.9856, 0.2996, 0.9548], ["O", 0.8773, 0.4956, 0.4705], ["Sc", 0.9142, 0.947, 0.7763], ["O", 0.8593, 0.4598, 0.7719], ["O", 0.9027, 0.8803, 0.9736], ["O", 0.6386, 0.6749, 0.5439], ["O", 0.8995, 0.3204, 0.694], ["O", 0.1603, 0.2565, 0.6038], ["O", 0.6416, 0.6206, 0.4504], ["O", 0.8349, 0.2222, 0.4856], ["O", 0.5364, 0.0538, 0.8699], ["O", 0.1992, 0.0599, 0.5494], ["O", 0.5592, 0.4185, 0.8256], ["Sc", 0.0019, 0.6942, 0.8915], ["La", 0.2118, 0.2677, 0.5276], ["O", 0.565, 0.2038, 0.9521], ["Sc", 0.3162, 0.9666, 0.5123], ["O", 0.3357, 0.323, 0.4682], ["La", 0.0445, 0.6666, 0.6607], ["O", 0.9806, 0.7057, 0.8289], ["O", 0.8306, 0.7815, 0.7732], ["O", 0.7089, 0.0479, 0.5398], ["La", 0.4929, 0.6315, 0.8244], ["O", 0.4731, 0.5574, 0.8971], ["O", 0.0811, 0.6492, 0.4591], ["O", 0.1775, 0.6674, 0.8791]]}, "structure_after_r2scan": {"lattice_angstrom": [[11.347, 0.0, 0.0], [0.0, 11.347, 0.0], [0.0, 0.0, 32.696]], "sites_fractional": [["Al", 0.0226, 0.0554, 0.446], ["Ga", 0.2307, 0.2503, 0.4278], ["Al", 0.9859, 0.5386, 0.4375], ["Ga", 0.205, 0.7516, 0.4407], ["Al", 0.5151, 0.0007, 0.4415], ["Ga", 0.7367, 0.2079, 0.438], ["Al", 0.5367, 0.5339, 0.4235], ["Ga", 0.737, 0.7359, 0.4238], ["As", 0.107, 0.3904, 0.3933], ["As", 0.3726, 0.1178, 0.3933], ["As", 0.1088, 0.8888, 0.394], ["As", 0.3624, 0.6334, 0.3975], ["As", 0.6284, 0.3641, 0.3935], ["As", 0.8787, 0.1216, 0.3922], ["As", 0.6189, 0.8806, 0.3905], ["As", 0.8731, 0.6267, 0.3829], ["Al", 0.9973, 0.2537, 0.3483], ["Ga", 0.247, 0.9981, 0.3484], ["Al", 0.003, 0.7572, 0.3461], ["Ga", 0.2465, 0.4998, 0.3492], ["Al", 0.4955, 0.2453, 0.3486], ["Ga", 0.7528, 0.9992, 0.3473], ["Al", 0.4937, 0.7503, 0.3486], ["Ga", 0.7468, 0.4934, 0.3458], ["As", 0.1246, 0.125, 0.3037], ["As", 0.3754, 0.375, 0.3037], ["As", 0.1246, 0.625, 0.3037], ["As", 0.3754, 0.875, 0.3037], ["As", 0.6246, 0.125, 0.3037], ["As", 0.8754, 0.375, 0.3037], ["As", 0.6246, 0.625, 0.3037], ["As", 0.8754, 0.875, 0.3037], ["Al", 0.0, 0.0, 0.2603], ["Ga", 0.25, 0.25, 0.2603], ["Al", 0.0, 0.5, 0.2603], ["Ga", 0.25, 0.75, 0.2603], ["Al", 0.5, 0.0, 0.2603], ["Ga", 0.75, 0.25, 0.2603], ["Al", 0.5, 0.5, 0.2603], ["Ga", 0.75, 0.75, 0.2603], ["As", 0.1246, 0.375, 0.2169], ["As", 0.3754, 0.125, 0.2169], ["As", 0.1246, 0.875, 0.2169], ["As", 0.3754, 0.625, 0.2169], ["As", 0.6246, 0.375, 0.2169], ["As", 0.8754, 0.125, 0.2169], ["As", 0.6246, 0.875, 0.2169], ["As", 0.8754, 0.625, 0.2169], ["Al", 0.0, 0.25, 0.1735], ["Ga", 0.25, 0.0, 0.1735], ["Al", 0.0, 0.75, 0.1735], ["Ga", 0.25, 0.5, 0.1735], ["Al", 0.5, 0.25, 0.1735], ["Ga", 0.75, 0.0, 0.1735], ["Al", 0.5, 0.75, 0.1735], ["Ga", 0.75, 0.5, 0.1735], ["As", 0.1246, 0.125, 0.1301], ["As", 0.3754, 0.375, 0.1301], ["As", 0.1246, 0.625, 0.1301], ["As", 0.3754, 0.875, 0.1301], ["As", 0.6246, 0.125, 0.1301], ["As", 0.8754, 0.375, 0.1301], ["As", 0.6246, 0.625, 0.1301], ["As", 0.8754, 0.875, 0.1301], ["Al", 0.004, 0.9948, 0.0845], ["Ga", 0.2543, 0.2468, 0.087], ["Al", 0.0065, 0.4972, 0.0865], ["Ga", 0.2522, 0.7447, 0.0843], ["Al", 0.5041, 0.999, 0.0859], ["Ga", 0.754, 0.244, 0.0861], ["Al", 0.5005, 0.4975, 0.0843], ["Ga", 0.7514, 0.7514, 0.088], ["As", 0.1297, 0.3672, 0.0424], ["As", 0.3853, 0.1284, 0.0425], ["As", 0.1267, 0.8654, 0.0396], ["As", 0.3727, 0.6176, 0.0382], ["As", 0.6277, 0.3641, 0.0429], ["As", 0.8822, 0.1244, 0.0402], ["As", 0.6327, 0.878, 0.0417], ["As", 0.8888, 0.6361, 0.0475], ["Al", 0.0346, 0.2226, 0.9967], ["Ga", 0.246, 0.0121, 0.0033], ["Al", 0.9798, 0.7612, 0.9931], ["Ga", 0.2711, 0.4554, 0.9942], ["Al", 0.4903, 0.2634, 0.9942], ["Ga", 0.7839, 0.9758, 0.9972], ["Al", 0.5345, 0.7234, 0.0021], ["Ga", 0.7533, 0.5124, 0.0118], ["La", 0.4679, 0.3464, 0.7707], ["La", 0.5603, 0.8894, 0.55], ["O", 0.9709, 0.5038, 0.8884], ["O", 0.4353, 0.5114, 0.7281], ["O", 0.98, 0.7614, 0.5397], ["Sc", 0.9456, 0.6365, 0.7729], ["La", 0.0528, 0.3475, 0.7403], ["La", 0.7233, 0.7575, 0.707], ["O", 0.0056, 0.4929, 0.6186], ["La", 0.4603, 0.3468, 0.896], ["La", 0.3122, 0.6857, 0.9261], ["O", 0.8125, 0.7615, 0.8986], ["La", 0.2319, 0.4289, 0.6312], ["La", 0.0872, 0.8995, 0.5774], ["O", 0.3959, 0.3032, 0.5814], ["O", 0.6051, 0.8727, 0.8216], ["O", 0.9169, 0.0188, 0.5898], ["O", 0.1344, 0.1517, 0.4596], ["O", 0.958, 0.9893, 0.4891], ["Sc", 0.001, 0.4786, 0.9473], ["O", 0.5558, 0.8178, 0.6202], ["O", 0.3774, 0.0173, 0.6721], ["Sc", 0.919, 0.126, 0.8343], ["La", 0.4481, 0.4879, 0.554], ["La", 0.3467, 0.7595, 0.6285], ["O", 0.1571, 0.6986, 0.6048], ["O", 0.0507, 0.895, 0.6487], ["O", 0.6695, 0.3946, 0.9033], ["La", 0.6763, 0.6011, 0.9223], ["O", 0.3993, 0.5644, 0.6228], ["Sc", 0.76, 0.778, 0.8364], ["Sc", 0.3921, 0.8925, 0.7307], ["O", 0.1222, 0.1579, 0.7023], ["Sc", 0.8577, 0.3684, 0.5186], ["Sc", 0.8716, 0.9452, 0.6463], ["O", 0.5578, 0.3542, 0.511], ["O", 0.1928, 0.4988, 0.9474], ["O", 0.7653, 0.2055, 0.854], ["O", 0.086, 0.5208, 0.7806], ["La", 0.7527, 0.4169, 0.8353], ["O", 0.6359, 0.6135, 0.993], ["La", 0.1105, 0.9456, 0.7136], ["O", 0.8137, 0.0838, 0.7816], ["O", 0.0666, 0.771, 0.7553], ["O", 0.8214, 0.529, 0.5495], ["O", 0.3958, 0.1351, 0.5148], ["La", 0.2614, 0.6077, 0.7451], ["La", 0.1524, 0.0408, 0.9111], ["O", 0.7172, 0.0361, 0.6622], ["O", 0.8918, 0.6111, 0.7126], ["Sc", 0.7497, 0.6193, 0.5021], ["O", 0.2622, 0.9865, 0.85], ["La", 0.7802, 0.2368, 0.929], ["O", 0.018, 0.3593, 0.5371], ["Sc", 0.8738, 0.9325, 0.9072], ["O", 0.309, 0.9648, 0.9528], ["La", 0.213, 0.1489, 0.8088], ["O", 0.3578, 0.2825, 0.6678], ["O", 0.2692, 0.2826, 0.7567], ["Sc", 0.8496, 0.0868, 0.5345], ["O", 0.2899, 0.0273, 0.7515], ["O", 0.0159, 0.6642, 0.9545], ["O", 0.3645, 0.8015, 0.7858], ["O", 0.2805, 0.7875, 0.6983], ["O", 0.042, 0.9999, 0.8], ["Sc", 0.2922, 0.1674, 0.7091], ["O", 0.8177, 0.7609, 0.4726], ["O", 0.5961, 0.1298, 0.4516], ["O", 0.3204, 0.5271, 0.8088], ["O", 0.5556, 0.8796, 0.7092], ["La", 0.953, 0.2907, 0.6182], ["O", 0.684, 0.6173, 0.847], ["O", 0.8166, 0.247, 0.567], ["O", 0.2405, 0.4739, 0.554], ["La", 0.5168, 0.9838, 0.9339], ["O", 0.6803, 0.5666, 0.6768], ["Sc", 0.9878, 0.8107, 0.4845], ["O", 0.7369, 0.0215, 0.9435], ["Sc", 0.5535, 0.9692, 0.6529], ["O", 0.822, 0.9537, 0.845], ["La", 0.7144, 0.6162, 0.6043], ["O", 0.6392, 0.3423, 0.7201], ["La", 0.1512, 0.8197, 0.8244], ["La", 0.6044, 0.2262, 0.568], ["La", 0.5177, 0.4346, 0.6676], ["La", 0.1564, 0.457, 0.8463], ["O", 0.3927, 0.3648, 0.9733], ["La", 0.0584, 0.5679, 0.5525], ["Sc", 0.6602, 0.0603, 0.8248], ["O", 0.3477, 0.8882, 0.5662], ["O", 0.578, 0.1438, 0.7775], ["Sc", 0.4328, 0.916, 0.8349], ["O", 0.8302, 0.7734, 0.6429], ["O", 0.0461, 0.8709, 0.8966], ["O", 0.8916, 0.9434, 0.7137], ["O", 0.1508, 0.5059, 0.6933], ["O", 0.4035, 0.791, 0.8734], ["O", 0.2833, 0.2881, 0.8597], ["O", 0.5032, 0.7761, 0.9535], ["La", 0.7242, 0.1509, 0.7241], ["O", 0.033, 0.2578, 0.8117], ["O", 0.9548, 0.0986, 0.8954], ["Sc", 0.7852, 0.4569, 0.7145], ["O", 0.6103, 0.4337, 0.6003], ["O", 0.8218, 0.4859, 0.9616], ["O", 0.1869, 0.8465, 0.4874], ["O", 0.4589, 0.9201, 0.4819], ["O", 0.52, 0.0663, 0.6015], ["O", 0.1334, 0.1155, 0.9804], ["Sc", 0.4669, 0.2449, 0.4767], ["La", 0.3262, 0.1255, 0.6091], ["O", 0.9725, 0.2983, 0.9563], ["O", 0.8816, 0.4959, 0.4733], ["Sc", 0.8948, 0.9251, 0.7758], ["O", 0.84, 0.4669, 0.7727], ["O", 0.8983, 0.8794, 0.9744], ["O", 0.6249, 0.6773, 0.5423], ["O", 0.8841, 0.3212, 0.6938], ["O", 0.1454, 0.2577, 0.6067], ["O", 0.6371, 0.6167, 0.4501], ["O", 0.8184, 0.2212, 0.4859], ["O", 0.5215, 0.0506, 0.8675], ["O", 0.1882, 0.0624, 0.5504], ["O", 0.5493, 0.4115, 0.8278], ["Sc", 0.9897, 0.6895, 0.8912], ["La", 0.2006, 0.2682, 0.529], ["O", 0.5515, 0.1954, 0.9513], ["Sc", 0.3042, 0.972, 0.5129], ["O", 0.3157, 0.331, 0.4679], ["La", 0.0269, 0.6627, 0.6628], ["O", 0.9506, 0.7187, 0.8301], ["O", 0.7998, 0.7708, 0.7731], ["O", 0.6905, 0.0393, 0.5381], ["La", 0.4782, 0.6325, 0.8307], ["O", 0.4512, 0.5537, 0.8991], ["O", 0.0769, 0.6509, 0.4587], ["O", 0.1676, 0.6619, 0.8728]]}, "definitions": "The barrier for holes is the channel's valence edge less the insulator's, and that for electrons is the insulator's conduction edge less the channel's. By our own rule, the glass's valence edge passes over one filled level for every 20 anions, which in oxides usually puts it 0.2 to 0.7 eV under the highest, and with nitrogen can put it further. Its conduction edge passes over up to as many empty levels that are spread over fewer than ten atoms.", "run_times": ["r²SCAN and HSE06 on the channel's crystal in our DFT code (8 atoms): 41 s on 16 vCPUs (AMD EPYC).", "melt, quench and vibrations of the glass with PET-MAD, 6 runs (100 atoms): 939 to 1,345 s each on 4 vCPUs (Intel Xeon).", "r²SCAN relaxation of the glass in our DFT code, 6 runs (100 atoms): 107 to 653 s each on 16 vCPUs (AMD EPYC, Intel Xeon).", "levels of the glass in our DFT code, once with HSE06 and twice with dielectric-dependent PBE0, 6 runs (100 atoms): 253 to 316 s each on 16 vCPUs (AMD EPYC).", "melt and quench of the insulator on the channel with PET-MAD, 10 runs (225 atoms): 417 to 1,212 s each on 16 vCPUs (AMD EPYC, Intel Xeon).", "r²SCAN relaxation of the stack in our DFT code, 10 runs (225 atoms): 354 to 557 s each on 16 vCPUs (AMD EPYC, Intel Xeon)."]}